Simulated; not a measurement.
{"formula": "RbYS2", "space_group": "R-3m", "property": "point defect", "of": {"defect": "Y on Rb's site"}, "method": {"name": "DD-RSH-CAM supercell at one k-point, with the atoms held where r²SCAN+rVV10 left them after a search in PBEsol, and corrected for its size", "program": "VASP 6.6.1, with our DFT code for the band gap and the permittivities, and pydefect 0.10.1 for the correction"}, "notes": ["Charges from +2 to 0 were calculated, in a supercell of 48 atoms whose images lie 11.4 Å apart. There, at one mean-value k-point, away from Γ, VASP relaxed nine defect structures with PBEsol, and then, with r²SCAN+rVV10, the best at each charge that the defect held. A relaxation stops, often at its first step in the second functional, once it is predicted to gain under 4 meV more in the first or 8 meV in the second, and that gain is counted. One that runs out of steps may have up to 50 meV left. The size correction (after Kumagai and Oba) uses a static permittivity of 7.2 to 12.4 by axis.", "Only the nearest neighbours are listed, so longer bonds may be left out.", "The remaining notes are on the crystal's structure and ground state.", "The gap in r²SCAN+rVV10 is typically 20 to 30% too narrow, by our tests."], "caution": "Some of these results are doubtful; see the notes after them.", "values": {"host_band_gap_eV": 4.07, "stable_charges": [2, 1, 0], "further_charges_may_be_stable": true, "transition_levels": [{"charges": "+2/+1", "above_valence_band_eV": 3.38, "below_conduction_band_eV": 0.69}, {"charges": "+1/0", "above_valence_band_eV": null, "below_conduction_band_eV": null}]}, "structure": {"cell": {"a": 4.046, "c": 22.828}, "sites": [["Rb", "3a", 0, 0, 0], ["Y", "3b", 0, 0, 0.5], ["S", "6c", 0, 0, 0.2313]], "relaxed_in": "r²SCAN+rVV10", "starting_structure": "a measured one from the Crystallography Open Database"}, "ground_state": {"method": "r²SCAN+rVV10", "program": "our DFT code", "energy_above_hull_meV_per_atom": 0, "magnetic_order": "none"}, "notes_on_the_results": {"notes": ["VASP then ran DD-RSH-CAM on three of the defect's structures and on the perfect cell, with the atoms held. Those are the states that were stable in r²SCAN or might become so, and the hybrid hasn't tested any other charge. The valence-band top is the perfect cell's highest level, moved by r²SCAN's step from its k-point to the true top, and the gap of 4.1 eV is DD-RSH-CAM's by our DFT code. DD-RSH-CAM's share of exact exchange falls from 100% at short range to 22% at long range, which is the inverse of the crystal's electronic permittivity, and is half way between at 0.4 Å.", "As the Fermi level rises through the gap, the defect's charge goes from +2 to +1, then 0. (+2/+1) lies 3.38 eV above the valence-band top and 0.69 eV below the conduction-band bottom. (+1/0) isn't settled: at a charge of 0, a further electron may well be held like the one before it, but this method can't show by how much. It isn't known whether the defect can turn negative.", "Counting from the valence-band top, the study from r²SCAN+rVV10's energies, in HSE06's gap of 3.3 eV, has (+2/+1) at 2.59 eV; (+1/0) not settled. That puts (+2/+1) 0.67 eV below HSE06's conduction-band bottom. That study's energy at a charge of +1 isn't plain r²SCAN's, whose self-interaction tends to spread a carrier. The trapped electron's energy is taken from its orbital, as calculated in the same structure without that carrier.", "At a charge of +2, it has 6 S at 2.91 to 2.94 Å, where Rb had 6 S at 3.30 Å. At a charge of +1, with one unpaired electron and 63% of the atoms' spin on one Y, it has 6 S at 2.92 to 3.06 Å, where Rb had 6 S at 3.30 Å.", "With self-interaction taken out, the study in r²SCAN traps an electron 0.67 eV from the conduction-band bottom, at a charge of +1. Methods can differ by half an eV or more on such a carrier, even on one structure."], "on_the_method": {"known_error": "This sort of defect wasn't checked systematically, but donors' levels deeper than 0.1 eV were 0.4 eV from measured ones on average, and anion vacancies' 0.2 eV."}}, "run_times": {"this_property": ["Our DFT code, r²SCAN DFPT permittivity and Born charges with their ground state (4 atoms, 100 k-points, further k-points of its own for the field's response): 15 s on 4 vCPUs (AMD EPYC).", "Our DFT code, RPA@r²SCAN dielectric matrix at one q-point with its ground state (4 atoms, 4 k-points, 968 empty bands, 150 eV screening cutoff): 8 s on 16 vCPUs (Intel Xeon).", "Our DFT code, DD-RSH-CAM single point (4 atoms, 100 k-points): 9 s on 16 vCPUs (AMD EPYC).", "Our DFT code, r²SCAN single point, 2 runs (4 atoms): 4 s (100 k-points) and 6 s (392 k-points) on 4 vCPUs (AMD EPYC).", "Our DFT code, r²SCAN single point with band energies, 2 runs (4 atoms, 100 k-points): 4 s (bands at 8 k-points) and 6 s (bands at 68 k-points) on 4 vCPUs (AMD EPYC).", "Our DFT code, HSE06 single point (4 atoms, 100 k-points): 10 s on 16 vCPUs (AMD EPYC).", "Our DFT code, r²SCAN single point with band energies (4 atoms, 196 k-points, bands at 4 k-points): 5 s on 4 vCPUs (AMD EPYC).", "Our DFT code, r²SCAN DFPT Γ-point phonons, permittivity and Born charges with their ground state (4 atoms, 100 k-points, further k-points of its own for the field's response): 23 s on 4 vCPUs (AMD EPYC).", "pydefect, finite-size charge corrections, 15 runs: 2 to 3 s each on 4 vCPUs (AMD EPYC), summing to 34 s.", "Its runs, timed or not, include those on the perfect crystal, and the semilocal search for the defect's structures."]}}